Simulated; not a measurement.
{"formula": "Li5ReO6", "space_group": "C2/m", "property": "point defect", "of": {"defect": "W on Re's site"}, "method": {"name": "r²SCAN supercell at one k-point, searched from several starting structures in PBEsol, relaxed in VASP, given its energies by single points in our DFT code, corrected for its size, and set against HSE06's band edges", "program": "VASP 6.6.1 for the supercells' structures, with our DFT code for their energies, our DFT code for the band edges and the permittivity, and pydefect 0.10.1 for the correction", "known_error": "Twenty-four acceptors' levels were 0.26 eV from measured ones on average, and mostly too deep; formation energies were 0.5 eV off for Schottky and Frenkel pairs, nearly all in halides, and a like calculation of neutral oxygen vacancies was 0.8 eV off. All those tests but the oxygen vacancies' had VASP's energies for the supercells, and not our DFT code's. The cells weren't relaxed again in our DFT code, which would usually change the energies only slightly. A capture's relaxation and emission peak are more sensitive to that."}, "notes": ["Charges from +3 to −1 were calculated, in a supercell of 96 atoms whose images lie 10.0 Å apart. There, at one mean-value k-point, away from Γ, VASP relaxed 18 defect structures with PBEsol, and then, with r²SCAN, the best at each charge that the defect held. A relaxation stops, often at its first step in the second functional, once it is predicted to gain under 4 meV more in the first or 8 meV in the second, and that gain is counted. One that runs out of steps may have up to 50 meV left. The size correction (after Kumagai and Oba) uses a static permittivity of 18 to 25 by axis.", "Where W has a partly filled d or f shell, its levels are less sure, since r²SCAN misplaces such a shell.", "Spin–orbit coupling is left out, though it is strong in the 5d shell of W, so any level or spin that involves that shell is less sure.", "The remaining notes are on the crystal's structure and ground state.", "The gap in r²SCAN is typically 20 to 30% too narrow, by our tests."], "caution": "Some of these results are doubtful; see the notes after them.", "structure": {"cell": {"a": 5.029, "b": 8.676, "c": 4.997, "beta": 110.03}, "sites": [["Li", "2a", 0, 0, 0], ["Li", "4g", 0, 0.3233, 0], ["Li", "4h", 0, 0.1663, 0.5], ["Re", "2d", 0, 0.5, 0.5], ["O", "4i", 0.2717, 0, 0.7266], ["O", "8j", 0.2304, 0.3468, 0.734]], "relaxed_in": "r²SCAN", "starting_structure": "a measured one from the Crystallography Open Database"}, "values": {"host_band_gap_eV": 3.6, "stable_charges": null, "transition_levels": [{"charges": "+3/+2", "above_valence_band_eV": 0.54, "below_conduction_band_eV": 3.06}, {"charges": "+2/+1", "above_valence_band_eV": null, "below_conduction_band_eV": null}, {"charges": "+1/-1", "above_valence_band_eV": null, "below_conduction_band_eV": null}], "formation_energy_with_fermi_level_at_valence_band_top_eV": {"+3": -1.59, "+2": null, "+1": null, "0": 1.33, "-1": 2.51}, "formation_energy_with_fermi_level_in_mid_gap_eV": 0.71, "growth_for_these_energies": {"favours_the_defect": "most", "chemical_potentials_from_elements_at_0_K_eV": {"W": -8.58, "Re": -6.82}, "in_equilibrium_with": ["O₂ gas at 1000 K and 1 bar", "solid Li₄WO₅ (structure by analogy)", "solid Li₆WO₆ from OQMD"]}, "unpaired_electrons": {"+3": 0, "+2": null, "+1": 0, "-1": 0}, "capture_of_a_carrier": {"charge_before": 0, "captures": "electron", "zero_phonon_line_eV": 2.42, "relaxation_energy_eV": null, "mean_phonon_energy_meV": null, "huang_rhys_factor": null, "classical_barrier_to_nonradiative_capture_eV": null, "emission_peak_if_radiative_eV": null, "emission_width_at_300_K_eV": null}}, "ground_state": {"method": "r²SCAN", "program": "our DFT code", "energy_above_hull_meV_per_atom": 0, "magnetic_order": "none"}, "notes_on_the_results": {"notes": ["Aligned by the mean electrostatic potential, HSE06's valence-band top lies 0.75 eV below r²SCAN's, and its conduction-band bottom 0.28 eV above r²SCAN's, whose gap is 2.57 eV with the supercell's settings. These values leave out spin–orbit coupling, which narrows the ground state's gap by 0.08 eV. Unless it is said below, a deep level stays put while those edges move, so its depth changes by that edge's shift.", "The formation energies and levels are from single points in our DFT code with r²SCAN, at the same k-point, on the structures that VASP relaxed: the perfect cell's and the defect's at charges of +3, +2, +1, 0 and −1. The elements' energies are our DFT code's too, as the chemical potentials are. The structures, the spins, the orbitals that decide which states count and the relaxation that follows a capture are VASP's. So are r²SCAN's own gap and band edges above, and the energy by which the perfect crystal traps a carrier, which therefore compares only roughly with the energies here.", "At a charge of −1, it has 6 O at 1.93 Å, where Re had 6 O at 1.88 Å. At a charge of +2, with one unpaired electron and 81% of the atoms' spin on two O, it has 5 O at 1.80 to 1.91 Å, where Re had 6 O at 1.88 Å (of which 1 O is now 2.46 Å away), and lies 0.3 Å off the site, and 2 O atoms have moved 0.8 Å off their sites, and two O have formed a bond of 1.36 Å. At a charge of +3, it has 4 O at 1.78 to 1.85 Å, where Re had 6 O at 1.88 Å (of which 2 O are now 2.17 to 2.49 Å away), and lies 0.4 Å off the site, and one O atom has moved 1.5 Å off its site, and two O have formed a bond of 1.45 Å.", "At a charge of +1 it or the atoms near it can rearrange, but the best such structure that was found misses being stable by 0.11 eV where it comes nearest: it has 6 O at 1.81 to 2.07 Å, where Re had 6 O at 1.88 Å, and lies 0.4 Å off the site, and two O have formed a bond of 1.54 Å.", "At a charge of 0 the defect can capture an electron from the conduction-band bottom, which frees 2.42 eV. The energy that the atoms then give to phonons is too sensitive to the small forces that were left on the initial structure, so it isn't given, and nor is what follows from it. Any error in HSE06's gap passes into these energies. This capture is at the level (0/−1), 1.18 eV above the valence-band top and 2.42 eV below the conduction-band bottom. That isn't among the levels above, since the state at a charge of 0 misses being stable by 0.01 eV where it comes nearest. In that state, with one unpaired electron and 63% of the atoms' spin on one O, it has 6 O at 1.83 to 2.09 Å, where Re had 6 O at 1.88 Å. Transitions within W's own d or f shells weren't calculated. The electron is taken from its band's edge, though by this method it first traps itself in this crystal, by 0.51 eV, which would lower the zero-phonon line by as much.", "The closed shell at a charge of +1 came out unstable beside a stable open one, from whose structure it wasn't started. So a lower form or spin of it may have been missed, and its energy and levels aren't settled.", "These numbers aren't settled, and are only for information. With the Fermi level at the valence-band top, the formation energy came out at 0.25 eV at a charge of +1.", "O₂ is taken as no richer than at 1000 K and 1 bar, and all else is at 0 K. With the Fermi level near enough to the valence-band top, or less than 1.09 eV below the conduction-band bottom, its energy is below zero, so it would form until it had pushed the Fermi level back.", "The level (+3/+2) lies inside r²SCAN's own valence band, and would leave the gap if it moved with that edge to HSE06's. By this method, the last hole at a charge of +3 is bound hardly more deeply, if at all, than one that traps itself in the perfect crystal, which gains 0.87 eV with its self-interaction avoided. So it may belong or pass to the host, and that charge may not be stable. This W has no valence electron left to give once the defect's charge is −1, so at +3 the further holes are on the host's atoms. Only the nearest neighbours are listed, so longer bonds may be left out. HSE06 often makes so wide a gap too narrow, by a few tenths of an eV or, in the widest, by over 2 eV, so levels may lie further from one edge or both than is given, and one just inside the true gap may be missed. The edges' error also passes into the formation energies of charged states, and of those with a shallow or localised carrier.", "With two or more holes, this defect may have a lower structure than the search found, since two O atoms can then bond, and not every pair was tried. So the values that this is likeliest to change aren't given, and the others are for the structures that were found."]}, "run_times": {"this_property": ["Our DFT code, r²SCAN single point (12 atoms, 100 k-points): 5 s on 4 vCPUs (AMD EPYC).", "Our DFT code, HSE06 single point with band energies (12 atoms, 100 k-points, bands at 6 k-points): 57 s on 16 vCPUs (Intel Xeon).", "Our DFT code, r²SCAN single point with band energies (12 atoms, 6×6×6 k-mesh, bands at 4 k-points): 5 s on 4 vCPUs (AMD EPYC).", "Our DFT code, r²SCAN DFPT Γ-point phonons, permittivity and Born charges with their ground state (12 atoms, 135 k-points, further k-points of its own for the field's response): 17 s on 16 vCPUs (AMD EPYC).", "pydefect, finite-size charge corrections, 22 runs: 2 to 3 s each on 4 vCPUs, summing to 51 s.", "Our DFT code, r²SCAN single point, 6 runs (96 atoms, 1 k-point): from 55 s (charged cell) to 2.0 min (spin-polarised, charged cell) on 4 vCPUs (Intel Xeon), summing to 7.6 min.", "Its runs, timed or not, include those on the perfect crystal, and any on an element, but not those behind its hull of competing phases."]}}